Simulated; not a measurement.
{"formula": "FrMoBr6", "space_group": "C2/c", "property": "band gap", "method": {"name": "HSE06, without phonons or spin–orbit coupling", "program": "dft", "known_error": "In our one test on a magnet of a 4d or 5d metal HSE06's gap was about 2 eV wider than the measured one, and in 44 magnetic insulators of 3d metals it missed by 0.7 eV on average."}, "notes": ["The least direct gap is taken within one spin.", "Spin–orbit coupling, which is left out, may change this gap.", "An atomic sphere holds only a third to three quarters of a 4d or 5d ion's spin.", "Coordinates of k are in the reciprocal axes of the conventional cell.", "The remaining notes are on the crystal's structure and ground state.", "Nearly all the compounds of Fr from which the hull is built are copies of like elements' compounds, so a missing competing phase is likelier than usual.", "r²SCAN+U+rVV10 can choose the wrong magnetic order, or give one to a crystal that really has none."], "caution": "The crystal's structure or ground state is in some doubt; see the notes after the results.", "structure": {"cell": {"a": 12.551, "b": 6.532, "c": 12.903, "beta": 101.35}, "sites": [["Fr", "4e", 0, 0.0987, 0.25], ["Mo", "4c", 0.25, 0.25, 0], ["Br", "8f", 0.0767, 0.3976, 0.8981], ["Br", "8f", 0.1502, 0.0666, 0.5376], ["Br", "8f", 0.2127, 0.4174, 0.1653]], "relaxed_in": "r²SCAN+U+rVV10 (U = 2.7 eV on Mo)", "starting_structure": "a guess, made by putting other elements into another crystal's structure, with its cell estimated from like compounds, by learned potentials and a fit to DFT's volumes"}, "values": {"band_gap_eV": 0.91, "gap_type": "indirect", "valence_top_at": "zone-boundary point k = (1, 0, 0)", "conduction_bottom_at": "Γ", "least_direct_gap_eV": 1.0, "least_direct_gap_at": "zone-boundary point k = (1, 0, 0)", "band_gap_with_spin_orbit_eV": null, "sizes_of_the_largest_moments_within_atomic_spheres_μB": {"Mo": 0.81}}, "ground_state": {"method": "r²SCAN+U+rVV10", "program": "dft", "energy_above_hull_meV_per_atom": 89, "band_gap_eV": 0.28, "band_gap_with_spin_orbit_eV": 0.24, "magnetic_order": "ferromagnetic", "kind_of_order_is_decided_in_this_method": false}, "notes_on_the_results": {"notes": ["Both edges belong to the majority spin.", "HSE06 with spin–orbit coupling isn't set up here for magnets. The change that the coupling makes in r²SCAN+U+rVV10 would leave a gap of 0.87 eV, but what it does to this partly filled shell there needn't hold in HSE06.", "The remaining notes are on the crystal's structure and ground state.", "The magnetic order is undecided, since the lowest states are too close to rank with confidence.", "The gap depends on the order: in r²SCAN+U+rVV10 and on the same k-points, another state, with opposed spins and no net moment, has a gap that is 0.13 eV wider.", "The gap in r²SCAN+U+rVV10 may be too narrow, but a U on Mo or W can also open a gap in a crystal that is really a metal."]}, "run_times": {"this_property": ["HSE06 single point with band energies, 3 runs (16 atoms, 15 k-points, bands at 5 k-points, spin-polarised): 55 to 93 s each on 32 vCPUs (Intel Xeon), summing to 3.4 min.", "PBEsol+U single point, 5 runs (16 atoms, 9 k-points, spin-polarised): 12 to 58 s each on 4 vCPUs (AMD EPYC), summing to 2.0 min.", "PBEsol+U search for the lowest filling of the orbitals (16 atoms, 9 k-points, spin-polarised, light settings): 2.1 min on 4 vCPUs (AMD EPYC).", "Together these used 2.1 vCPU-hours."]}}